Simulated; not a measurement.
{"formula": "Cs3RbK2Cl6", "space_group": "C2/m", "property": "electric field gradients and quadrupole couplings", "method": {"name": "r²SCAN+rVV10", "program": "dft", "known_error": "In our tests on 74 crystals, 83 quadrupole couplings of various elements lay typically 10% from the measured ones, and within 25% four times in five, though small ones can be far off."}, "notes": ["The gradients are for atoms at rest. Vzz is the tensor's principal value of largest size. A coupling is the size of eQVzz/h, for the isotope's tabulated quadrupole moment Q (Stone, IAEA, INDC(NDS)-0833, 2021). A site's number counts its element's sites in the structure's order.", "The remaining notes are on the crystal's structure and ground state.", "The gap of a halide in r²SCAN+rVV10 is typically 25 to 35% too narrow, by our tests."], "values": {"sites": {"Cs1": {"Vzz_1e21_V_per_m2": -5.47, "asymmetry": 0.22, "isotope": "133Cs", "quadrupole_coupling_size_MHz": 0.454, "highest_NQR_line_MHz": 0.097}, "Cs2": {"Vzz_1e21_V_per_m2": -5.06, "asymmetry": 0.05, "isotope": "133Cs", "quadrupole_coupling_size_MHz": 0.42, "highest_NQR_line_MHz": 0.09}, "Rb": {"Vzz_1e21_V_per_m2": 2.24, "asymmetry": 0.12, "isotope": "87Rb", "quadrupole_coupling_size_MHz": 7.23, "highest_NQR_line_MHz": 3.62}, "K": {"Vzz_1e21_V_per_m2": 0.53, "asymmetry": 0.12, "isotope": "39K", "quadrupole_coupling_size_MHz": 0.778, "highest_NQR_line_MHz": 0.39}, "Cl1": {"Vzz_1e21_V_per_m2": -0.41, "asymmetry": 0.1, "Vzz_axis": "along its bonds to Cs and Rb", "isotope": "35Cl", "quadrupole_coupling_size_MHz": 0.812, "highest_NQR_line_MHz": 0.406}, "Cl2": {"Vzz_1e21_V_per_m2": -0.4, "asymmetry": 0.06, "Vzz_axis": "along its bonds to Cs and Rb", "isotope": "35Cl", "quadrupole_coupling_size_MHz": 0.791, "highest_NQR_line_MHz": 0.396}}}, "structure": {"cell": {"a": 8.061, "b": 13.954, "c": 8.209, "beta": 109.11}, "sites": [["Cs", "2a", 0, 0, 0], ["Cs", "4g", 0, 0.3362, 0], ["Rb", "2d", 0, 0.5, 0.5], ["K", "4h", 0, 0.1673, 0.5], ["Cl", "4i", 0.232, 0, 0.7224], ["Cl", "8j", 0.2463, 0.329, 0.7259]], "relaxed_in": "r²SCAN+rVV10", "starting_structure": "a calculated one from the Alexandria database"}, "ground_state": {"method": "r²SCAN+rVV10", "program": "dft", "energy_above_hull_meV_per_atom": 30, "magnetic_order": "none"}, "notes_on_the_results": {"notes": ["By Löwdin's projections, Cl1's p orbital along the axis of Vzz holds 1.88 electrons, and the two across it 1.88 each on average; Cl2's p orbital along the axis of Vzz holds 1.88 electrons, and the two across it 1.88 each on average. These counts move charge from anions to cations, so they compare only between sites with like neighbours, and to about 0.03 electron. In our tests an imbalance of under 0.2 electron followed the gradient poorly."]}, "run_times": {"this_property": ["r²SCAN+rVV10 single point with electric field gradients (12 atoms, 100 k-points): 14 s on 16 vCPUs (Intel Xeon).", "r²SCAN+rVV10 single point (12 atoms, 100 k-points): 13 s on 16 vCPUs (Intel Xeon).", "Together these used 7.2 vCPU-minutes."]}}